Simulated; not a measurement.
{"property": "capture of carriers at a defect's level", "host": "wurtzite AlN", "formula": "AlN", "space_group": "P6_3mc", "defect": "Mg on a site of Al next to Y on a site of Al", "symbol": "Mg_Al–Y_Al", "level": "(+1/0)", "series": ["Capture at the levels of Mg_Al–Y_Al in wurtzite AlN", "Capture at the (+1/0) level of Mg_Al in wurtzite AlN, alone and with a neighbouring defect", "Capture at the (+1/0) level of Y_Al in wurtzite AlN, alone and with a neighbouring defect"], "method": "Every value is calculated by DFT, and not measured, in our plane-wave PAW DFT code. Each is under its method's name: the screened hybrid HSE06; DD-r²SCAN, which is r²SCAN with a share of 1/ε∞ = 0.236 of unscreened exact exchange; the middle-range hybrid HISS; or plain r²SCAN, whose gap is too narrow. The cell has 160 sites, on r²SCAN's lattice, with one mean-value k-point and smooth cutoffs centred on 480 eV (HSE06 and HISS) and 510 eV (DD-r²SCAN and r²SCAN). Each charge's start came from a search of many sites, shapes and spins in r²SCAN and HSE06, on an earlier build. HSE06 relaxed those starts. To find two states that a downhill path joins, one charge's structure is then given the other charge and relaxed. Each method relaxed both states at those spins, and followed each along the line through the minima, with closed shells kept unpolarised. Lower electronic states were searched for at both minima's structures, and not at the other points. The points take a looser SCF tolerance than the default, which moved a test's energy by under 0.2 meV. Where the carrier leaves its orbital on the defect, the difference of the two curves is extended as a straight line. Levels have Kumagai and Oba's correction (Phys. Rev. B 89, 195205), and count from that method's own band edges. The ions beyond the cell are added, as a second vibration that a point charge displaces, to the relaxation energies, Huang–Rhys factors, light, barriers and cross-sections. Cross-sections follow Alkauskas, Yan and Van de Walle (Phys. Rev. B 90, 075202), on each method's anharmonic curves. All take HSE06's electron–phonon coupling with the bands within 26 meV of the edge, uncorrected for the cell's charge, and a point charge's Sommerfeld factor at HSE06's harmonic mean mass. That analysis is by our own code. There is no spin–orbit coupling, dispersion term, vibrational entropy or narrowing of the gap by vibrations.", "lab_check": {"result": "This kind missed most of the marks that were set before it was compared with measurements. Only its levels passed. The figures are HSE06's, mostly for Si, Ge and GaN, and no gate oxide or silicon nitride was checked.", "levels": "Passed in HSE06 and DD-r²SCAN, and missed in the other two. 55 of 57 were found, and missed by 0.13 eV on average (10% of the gap), and by up to 0.67. DD-r²SCAN's missed by 0.13, HISS's by 0.18 and r²SCAN's by 0.28. Differences within a host missed by 0.14 eV, which is 90% of their mean size, though those over 0.2 eV had the right sign in 93% of pairs. The only three in oxides (Ga₂O₃ and ZnO) were all about 0.4 eV too shallow (34 to 71% of their depth). HSE06's gaps of GaN and AlN are 8% too narrow, and the other hybrids' 5 to 16% too wide. Oxides' gaps may be further off.", "relaxation_energies": "Missed. 20 were too large by 0.17 eV on average (53% of the measured mean), as an offset and not a factor, and the other hybrids' were larger still. In GaN about 0.07 eV of that comes from how the measured ones are defined. Changes within a host were good to 28%, and those over 0.1 eV had the right sign in 96% of pairs. Ten phonon energies were 37% too low, largely as they leave out the ions beyond the cell.", "light": "Missed. All 16 energies were too low, by 0.45 eV on average (17%; DD-r²SCAN's missed by 12% and HISS's by 11%) and by up to 1.3 in ZnO, though changes over 0.2 eV within a host all had the right sign. Ten widths in GaN were within 11% on average, but their order was unreliable.", "cross_sections": "Missed badly. 30 of 44 got a value. The 16 that release under three times their relaxation energy were off by a median factor of 10, and by up to 10⁵. The other 14 were off by a median factor of about 6,000, and by up to 10¹⁰ or more, nearly all too low, as were all 7 at attractive centres.", "barriers": "Missed. The cross-sections' own had a value for only 11, which missed by 0.02 eV on average, or as much as their size. Of the 16 classical barriers on the curves, 8 were under 0.1 eV, and the rest were 0.12 to 2.3 eV. So a high barrier or a small cross-section here doesn't show that the real capture is slow."}, "known_error": "A random sample, of 69 levels of 25 defects, was repeated in HSE06 in a cell about twice as large, at one k-point. In gaps over 2 eV the levels moved by 0.3% of the gap on average, the relaxation energies by 1.5% of their mean and the barriers by 5% of theirs. In narrower gaps those were 1.3%, 7% and 27%, the last mostly in a few cases. Cross-sections typically moved under twofold, but at worst by over 10⁵ (in Ge). By the later, fuller set of those repeats, about one in nine distances between the minima, and one in seven Huang–Rhys factors, moved by 10% or more. Searching 26 crossings in all coordinates changed their barriers by about 20% of their mean, and lowered 5 by over 0.1 eV. In a small cell, VASP's HSE06 repeated 172 sums of the two relaxation energies to 0.3% of their mean in the wider gaps, and to 0.5% in the narrower. In one more it ended in another electronic state, and was 55% higher. A barrier that rests on an extended curve is rough. Searching 61 defects again, with three times the random moves, found a lower state at 7 of their 183 stable charges (4%).", "definitions": "Q is the mass-weighted distance along the straight line from the higher charge's minimum (x = 0) to the lower's (x = 1). A charge's relaxation energy is its energy at the other's structure above its own minimum. Its phonon energy is from the cell's curvature along Q about that minimum, and its Huang–Rhys factor counts the phonons in its relaxation. A barrier on the curves is the least classical energy at which the two states meet, with the carrier at its band's edge. Tunnelling or a crossing off the line can make a real activation energy far lower, and a repulsive centre's field adds to it. Marcus's is (released − λ)²/4λ, for the mean relaxation energy λ, where the two are within twofold. A capture is inverted if it releases more than the final charge's relaxation energy. Light's energies are vertical ones, between the level and that band's edge. They're given where they lie in the gap and both charges keep the carrier on the defect, and don't show that it glows. A width is at half height, for a Gaussian. It takes one vibration along the line for all those in the cell, and so is narrower than they would give wherever soft and stiff ones both take part. A cross-section is for direct capture by many phonons alone, into one final structure, and is the coefficient over √(3kT/m), with the density-of-states mass. It leaves out capture through excited or hydrogen-like states, other vibrations, Auger capture and light, so a real one can be far larger. The carrier is taken to be in its band, though many oxides trap holes by themselves. A host's atom between the sites, with an empty site beside it, has sometimes just swung aside by about 1 Å, with its bonds whole. A small v is a vacancy.", "notes_with_values_in_HSE06_unless_they_name_another_method": ["Some of these results are doubtful; see the notes after them."], "band_gap_eV": {"HSE06": 5.59, "DD-r²SCAN": 6.65, "HISS": 6.62, "r²SCAN": 4.91}, "level_above_valence_band_eV": {"HSE06": 0.09, "DD-r²SCAN": 0.58, "HISS": 0.48, "r²SCAN": -0.25}, "distance_between_the_minima_u½Å": {"HSE06": 1.21, "DD-r²SCAN": 1.29, "HISS": 1.34, "r²SCAN": 0.63}, "longest_move_of_an_atom_Å": {"HSE06": 0.11, "DD-r²SCAN": 0.12, "HISS": 0.13, "r²SCAN": 0.05}, "part_of_each_relaxation_energy_from_ions_beyond_the_cell_eV": 0.2, "states": [{"charge": 1, "net_spin_μB": 2, "structure_in_HSE06": "One Mg lies on a 4-fold site of Al, with 4 N at 1.96 to 2.11 Å. One Y lies on a 4-fold site of Al, with 5 N at 2.14 to 2.83 Å. Those two atoms are 3.10 Å apart.", "relaxation_is_a_rough_one_from_an_extended_curve_in": "HSE06 and r²SCAN", "relaxation_energy_eV": {"HSE06": 0.57, "DD-r²SCAN": 0.71, "HISS": 0.85, "r²SCAN": 0.27}, "phonon_energy_meV": {"HSE06": 50, "DD-r²SCAN": 54, "HISS": 56, "r²SCAN": 38}, "Huang_Rhys_factor": {"HSE06": 9.1, "DD-r²SCAN": 11.0, "HISS": 13.0, "r²SCAN": 3.7}}, {"charge": 0, "net_spin_μB": 1, "structure_in_HSE06": "One Mg lies on a 4-fold site of Al, with 4 N at 1.98 to 2.12 Å. One Y lies on a 4-fold site of Al, with 5 N at 2.14 to 2.81 Å. Those two atoms are 3.08 Å apart.", "relaxation_energy_eV": {"HSE06": 0.71, "DD-r²SCAN": 0.86, "HISS": 0.95, "r²SCAN": 0.33}, "phonon_energy_meV": {"HSE06": 58, "DD-r²SCAN": 60, "HISS": 62, "r²SCAN": 54}, "Huang_Rhys_factor": {"HSE06": 11.0, "DD-r²SCAN": 13.0, "HISS": 14.0, "r²SCAN": 4.2}}], "electron_capture": {"reaction": "Mg_Al–Y_Al(+1) + e⁻ → Mg_Al–Y_Al(0)", "centre": "attractive", "energy_released_eV": {"HSE06": 5.51, "DD-r²SCAN": 6.06, "HISS": 6.14, "r²SCAN": 5.16}, "barrier_rests_on_an_extended_curve_in": "HSE06, DD-r²SCAN, HISS and r²SCAN", "barrier_on_the_curves_eV": {"HSE06": "over 2.5", "DD-r²SCAN": "over 2.5", "HISS": "over 2.5", "r²SCAN": "over 2.5"}, "Marcus's_barrier_eV": {"HSE06": "over 2.5", "DD-r²SCAN": "over 2.5", "HISS": "over 2.5", "r²SCAN": "over 2.5"}, "emitted_light_eV": {"HSE06": 4.79, "DD-r²SCAN": 5.21, "HISS": 5.19, "r²SCAN": 4.82}, "its_width_at_0_K_eV": {"HSE06": 0.51, "DD-r²SCAN": 0.57, "HISS": 0.6, "r²SCAN": 0.42}, "doubts_on_the_cross_section": "In HSE06 the capture releases over three times its relaxation energy, where one vibration gives far too little, and other routes usually take over. An attractive centre often captures much faster through its hydrogen-like states.", "direct_multiphonon_cross_section_at_300_K_cm²": {"HSE06": "under 1e-24", "DD-r²SCAN": "under 1e-24", "HISS": "under 1e-24", "r²SCAN": "under 1e-24"}, "in_HSE06": {"coupling_eV_per_u½Å": 0.011, "coupling_taken_at": "Mg_Al–Y_Al(+1)", "Sommerfeld_factor_at_300_K": 11.0}}, "hole_capture": {"reaction": "Mg_Al–Y_Al(0) + h⁺ → Mg_Al–Y_Al(+1)", "centre": "neutral", "energy_released_eV": {"HSE06": 0.09, "DD-r²SCAN": 0.58, "HISS": 0.48, "r²SCAN": -0.25}, "barrier_rests_on_an_extended_curve_in": "DD-r²SCAN", "barrier_on_the_curves_eV": {"DD-r²SCAN": 0.01, "HISS": 0.05}, "Marcus's_barrier_eV": {"HSE06": 0.12, "DD-r²SCAN": 0.01, "HISS": 0.05, "r²SCAN": 0.25}, "absorbed_light_that_frees_the_carrier_eV": {"HSE06": 0.8, "DD-r²SCAN": 1.44, "HISS": 1.43, "r²SCAN": 0.08}, "direct_multiphonon_cross_section_at_300_K_cm²": {"HSE06": 1.1e-17, "DD-r²SCAN": 5.4e-16, "HISS": 1.7e-16}, "its_range_among_the_hybrids_in_decades": 1.7, "in_HSE06": {"coupling_eV_per_u½Å": 0.013, "coupling_taken_at": "Mg_Al–Y_Al(+1)", "Sommerfeld_factor_at_300_K": 1.0, "coefficient_at_300_K_cm³_per_s": 9.8e-11, "cross_section_cm²": {"150 K": 6.3e-18, "450 K": 1.8e-17}, "its_activation_energy_near_300_K_eV": 0.03}}, "agreement_between_methods": {"the_level_lies": {"in the gap's lower half": "HSE06, DD-r²SCAN and HISS", "outside the gap": "r²SCAN"}, "the_lower_barrier_on_the_curves_is": {"the hole's": "HSE06, DD-r²SCAN, HISS and r²SCAN"}, "the_electron's_capture_is": {"inverted": "HSE06, DD-r²SCAN, HISS and r²SCAN"}, "the_hole's_capture_is": {"not inverted": "HSE06, DD-r²SCAN, HISS and r²SCAN"}, "range_of_λ_among_the_hybrids_as_percent_of_its_mean": 34}, "atoms_in_HSE06": {"orbital_that_takes_the_carrier": "By Löwdin's projections at x = 0.5 and one k-point, which can make like atoms differ, it has 50% on N4 (mostly p), 7% on N1 (mostly p) and 6% on N10 (mostly p), and 6% on the half of the atoms that is furthest from the defect.", "bonds_and_near_distances_that_change_most_Å_from_+1_to_0": ["N4–Mg1 2.107 → 1.980", "Al1–N4 1.944 → 1.859", "Al3–N4 1.903 → 1.839", "N4–Al2 1.904 → 1.840", "Al1–N8 1.877 → 1.912", "Al3–N9 1.891 → 1.923"], "columns": "atom | place at x = 0, in Å from the defect's middle | move to x = 1, in Å | moments at x = 0 and 1, in μB | Bader charges likewise", "nearest_atoms": ["Mg1 | 0.74 0.45 -1.28 | 0.02 -0.03 0.04 | 0.06 0.01 | 1.68 1.68", "Y1 | -0.74 -0.45 1.28 | -0.02 -0.02 0.00 | 0.09 0.08 | 2.00 2.00", "N1 | 0.73 2.37 -1.68 | -0.01 -0.01 0.02 | 0.05 0.03 | -2.43 -2.44", "N2 | -0.95 -0.58 -1.54 | -0.01 0.00 0.01 | 0.02 0.00 | -2.44 -2.45", "N3 | 1.12 0.59 0.78 | -0.05 0.01 0.07 | 0.64 0.61 | -1.76 -1.77", "N4 | 2.49 -0.65 -1.70 | -0.09 0.05 0.04 | 0.60 0.03 | -1.89 -2.44", "N5 | -2.60 0.50 0.80 | -0.01 0.01 0.00 | 0.02 0.02 | -2.32 -2.33", "N6 | -0.85 -2.54 0.81 | 0.00 -0.02 -0.01 | 0.01 0.02 | -2.33 -2.33", "N7 | -0.83 -0.50 3.49 | 0.00 0.00 0.00 | 0.00 0.00 | -2.36 -2.37", "N8 | 0.70 0.39 -4.01 | 0.01 -0.01 -0.01 | 0.01 0.00 | -2.48 -2.49", "Al1 | 2.29 -0.53 -3.62 | 0.01 -0.01 0.11 | 0.02 0.00 | 2.48 2.48", "Al2 | 3.90 0.43 -1.00 | -0.06 -0.06 -0.04 | 0.02 0.00 | 2.48 2.49", "Al3 | 2.27 -2.40 -1.00 | 0.02 0.08 -0.04 | 0.02 0.00 | 2.48 2.48", "N9 | 2.25 -2.31 0.89 | 0.00 0.00 0.00 | 0.00 0.00 | -2.48 -2.48", "N10 | 5.38 -0.52 -1.62 | 0.02 0.00 0.01 | 0.05 0.00 | -2.44 -2.48", "N11 | 3.83 -3.22 -1.61 | 0.01 -0.01 0.01 | 0.04 0.00 | -2.45 -2.48"]}, "curves_in_HSE06": {"columns": "x | Q in u½Å | the cell's energy in eV above its own minimum, of Mg_Al–Y_Al(+1) | of Mg_Al–Y_Al(0). Brackets mark a point that the curve leaves out, as one charge's electrons are changing their state there or before it, and a dash one that wasn't obtained.", "points": ["-2.42 | -2.92 | 2.587 | –", "-1.76 | -2.12 | 1.393 | –", "-1.15 | -1.39 | 0.600 | (1.738)", "-0.57 | -0.69 | 0.149 | (1.067)", "0.00 | 0.00 | 0.000 | 0.512", "0.25 | 0.30 | 0.027 | 0.301", "0.50 | 0.60 | 0.103 | 0.138", "0.75 | 0.90 | 0.215 | 0.035", "1.00 | 1.21 | (0.322) | 0.000", "1.50 | 1.81 | (0.509) | 0.150", "1.99 | 2.40 | – | 0.612", "2.48 | 2.99 | – | 1.411", "2.99 | 3.60 | – | 2.613"]}, "host_crystal": {"primitive_cell_Å": ["3.1071 0.0000 0.0000", "-1.5536 2.6908 0.0000", "0.0000 0.0000 4.9789"], "supercell_matrix": [[-4, 0, 0], [1, -2, 2], [2, 5, 0]], "nearest_image_Å": 12.4, "means_over_directions_in_r²SCAN": {"optical_permittivity": 4.24, "static_permittivity": 8.23, "mean_longitudinal_optical_phonon_meV": 113}, "masses_of_one_band_and_valley_in_HSE06": {"electron": {"density_of_states": 0.3, "harmonic_mean": 0.3}, "hole": {"density_of_states": 1.6, "harmonic_mean": 0.64}}}, "notes_on_the_results": {"notes_with_values_in_HSE06_unless_they_name_another_method": ["In DD-r²SCAN the carrier changes its orbital on the defect between the minima. The curves keep to one orbital, so barriers beyond that change are less sure.", "In r²SCAN the level lies outside the gap, so one of the two charges would give up its carrier to a band."]}, "run_times": ["HSE06 relaxation and search for lower electronic states in our DFT code, 3 runs (160 atoms): 21 to 27 s each on one H100.", "HSE06 in our DFT code: both charges' relaxations, the points of both curves, and the searches for lower electronic states (160 atoms): 172 s on one H100.", "HSE06 relaxation of the perfect supercell, and band edges in the primitive cell, in our DFT code (160 atoms): 16 s on one H200.", "HSE06 electron–phonon couplings with the band edges in our DFT code (160 atoms): 116 s on one H100.", "DD-r²SCAN in our DFT code: both charges' relaxations, the points of both curves, and the searches for lower electronic states (160 atoms): 191 s on one H100.", "DD-r²SCAN relaxation of the perfect supercell, and band edges in the primitive cell, in our DFT code (160 atoms): 17 s on one H200.", "HISS in our DFT code: both charges' relaxations, the points of both curves, and the searches for lower electronic states (160 atoms): 197 s on one H100.", "HISS relaxation of the perfect supercell, and band edges in the primitive cell, in our DFT code (160 atoms): 34 s on one H200.", "r²SCAN in our DFT code: both charges' relaxations, the points of both curves, and the searches for lower electronic states (160 atoms): 777 s on 32 vCPUs (Intel Xeon Platinum 8488C).", "r²SCAN relaxation of the perfect supercell, and band edges in the primitive cell, in our DFT code (160 atoms): 12 s on one H200."]}